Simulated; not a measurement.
{"material": "P6₃/mmc Ti₂AlN(0001) on Im-3m W(111)", "family": "joints between two conductors", "design": {"substrate": "W", "film": "Ti2AlN", "fit": 1}, "method": "One abrupt interface between two stoichiometric slabs in vacuum, at 0 K, with the film strained to the substrate. Indices are on the axes of each space group's standard setting. Each crystal was relaxed beforehand in r²SCAN+rVV10 in VASP. The learned potential PET-MAD ranked its faces and endings, and with D3 chose the arrangement, and but for magnetic metals and some other magnets set the film's thinning and inner displacements and each slab's far face, which DFT holds as they are. r²SCAN+rVV10 in our DFT code (PAW, 480 eV, dipole correction) relaxed up to 6 Å on each side of the interface, and the same atoms of each slab alone, for up to three pairs of endings. The values are those of the pair with the highest work of separation less the cost of its two cuts, which is the potential's less what the bare slabs gain in DFT.", "check_against_measurements": {"summary": "The works were compared with published values for 30 pairs. The 6 pairs of solid elements, whose values rest on estimated surface energies, were 0.27 J/m² off (root mean square), but the 24 of a metal on a carbide, nitride or boride, mostly measured as liquid drops and then raised by 28% (the median by which the solid metals' calculated surface energies exceed their liquids' measured surface tensions), were 1.3 J/m² too high on average, and their differences hardly beat predicting none (1.15 against 1.26 J/m²). The work functions of 41 faces, nearly all of elements, were 0.31 eV off, and 0.11 eV too low on average. Works between other compounds, and the distance, are unchecked. About a fifth of the library was added after this comparison: most of its magnets, ordered alloys and semimetals, every crystal of over 24 atoms, and those with Pr, Nd or a noble gas.", "properties": {"work of separation": {"bar": "missed, with an error in a change of 1.18 J/m², against a bar of 0.45 and 1.44 for predicting no change", "least_change_taken_as_resolved": "1.45 J/m²"}, "contact potential": {"bar": "missed, with an error in a change of 0.41 eV, against a bar of 0.30 and 0.82 for predicting no change", "least_change_taken_as_resolved": "0.45 eV"}}}, "warnings": ["Nothing tests how far the two crystals would react in time, or whether this interface could be grown. Other faces, endings or oxygen contents can give very different values."], "substrate": {"formula": "W", "space_group": "Im-3m", "lattice_lengths_A": [3.159, 3.159, 3.159], "face": "(111)", "cells_in_the_ending": 1, "outer_planes_before_relaxing": "W, W at 0.9 Å, W at 1.8 Å, W at 2.7 Å", "bare_work_function_eV": 4.26}, "film": {"formula": "Ti2AlN", "space_group": "P6_3/mmc", "lattice_lengths_A": [2.975, 2.975, 13.605], "face": "(0001)", "cells_in_the_ending": 1, "outer_planes_before_relaxing": "Ti, N at 1.2 Å, Ti at 2.3 Å", "on_the_relaxed_bare_face": "each element's outermost atom lies at a depth of 0.0 Å for Ti, 1.1 Å for N and 4.5 Å for Al", "note": "The lattice lengths are the unstrained crystal's, and the bare levels the strained film's.", "bare_work_function_eV": 4.88}, "fit": "9 cells of Ti₂AlN(0001) on 4 of W(111), with [1-210] along [10-1], in 69.1 Å² and 124 atoms; the film is strained by +0.1% and +0.1% in the plane and +0.0% along its normal", "values": {"work_of_separation_J_per_m2": 4.61, "shortest_distance_across_A": 2.48, "contact_potential_eV": 0.62}, "standard_errors": {}, "definitions": {"work_of_separation_J_per_m2": "The energy to part the interface into two relaxed slabs, with the film still strained.", "shortest_distance_across_A": "The shortest distance between an atom of the substrate and one of the film.", "contact_potential_eV": "The film's work function less the substrate's, on the bare faces that join."}, "search": ["the learned potential PET-MAD, with D3's dispersion, relaxed 32 placings of 2 pairs of endings, and has a work of separation of 5.46 J/m² for this one", "Ti₂AlN ends, before relaxing and in one cell of its face, in Ti, N at 1.2 Å, Ti at 2.3 Å"], "other_endings": ["in the same DFT with Ti₂AlN ending in Al, Ti at 2.2 Å, which ranks 0.88 J/m² behind: contact potential −0.22 eV and work of separation 3.74 J/m², with a bare work function of 4.04 eV for Ti₂AlN and Al–W nearest across (its joined cell's furthest atom, of Al, moved 0.96 Å)"], "bonding": "shortest distance across 2.48 Å (Ti–W, the film's atom first); contacts within 1.17 times their covalent radii and 0.7 Å of both atoms' shortest: Ti–W 21.7 per nm² at 2.48–3.11 Å", "structure": {"cell_A": [[8.935, 0.0, 0.0], [-4.467, 7.738, 0.0], [0.0, 0.0, 38.4]], "symbols": "W W W W W W W W W W W W W W W W W W W W W W W W W W W W W W W W W W W W W W W W W W W W W W W W W W W W Al Ti N Ti Al Ti N Ti Al Ti N Ti Al Ti N Ti Al Ti N Ti Al Ti N Ti Al Ti N Ti Al Ti N Ti Al Ti N Ti Al Ti N Ti Al Ti N Ti Al Ti N Ti Al Ti N Ti Al Ti N Ti Al Ti N Ti Al Ti N Ti Al Ti N Ti Al Ti N Ti", "substrate_atoms": 52, "positions_from_the_learned_potential_A": [[-4.46, 7.73, 7.27], [2.24, 1.29, 8.0], [0.0, 2.57, 8.79], [-2.23, 3.87, 9.76], [2.24, 1.29, 10.68], [0.0, 2.58, 11.59], [0.0, 0.0, 12.51], [2.24, 1.3, 13.42], [-0.0, 2.59, 14.32], [8.93, 0.0, 15.15], [2.25, 1.31, 16.19], [-0.0, 2.56, 17.05], [8.93, 0.0, 17.69], [-2.23, 3.87, 7.27], [0.01, 5.15, 8.0], [-2.23, 6.44, 8.79], [-4.46, 7.74, 9.76], [0.0, 5.16, 10.68], [-2.23, 6.45, 11.59], [-2.23, 3.87, 12.51], [-0.0, 5.16, 13.43], [-2.23, 6.45, 14.32], [6.69, 3.87, 15.23], [-0.0, 5.16, 16.27], [-2.26, 6.47, 17.05], [-2.22, 3.88, 17.76], [0.0, 7.73, 7.27], [6.71, 1.29, 8.0], [4.47, 2.57, 8.79], [2.24, 3.87, 9.76], [6.7, 1.29, 10.68], [4.47, 2.58, 11.59], [4.47, 0.0, 12.51], [6.69, 1.3, 13.42], [4.46, 2.58, 14.34], [4.46, 0.01, 15.23], [6.68, 1.3, 16.19], [4.46, 2.58, 17.24], [-0.0, 7.72, 17.76], [2.24, 3.87, 7.27], [4.47, 5.15, 8.0], [2.24, 6.44, 8.79], [0.0, 7.74, 9.76], [4.47, 5.16, 10.68], [2.24, 6.45, 11.59], [2.23, 3.87, 12.51], [4.47, 5.15, 13.42], [2.23, 6.45, 14.32], [2.23, 3.87, 15.23], [4.46, 5.14, 16.19], [2.25, 6.47, 17.05], [2.21, 3.88, 17.76], [5.97, 0.03, 31.13], [1.5, 6.05, 28.9], [0.01, 6.91, 27.73], [5.96, 0.03, 26.57], [1.5, 6.05, 24.36], [6.01, 0.01, 22.15], [0.01, 6.9, 21.07], [1.47, 6.04, 19.78], [-1.48, 2.61, 31.13], [7.45, 0.89, 28.9], [5.96, 1.75, 27.73], [-1.48, 2.61, 26.57], [7.45, 0.89, 24.36], [-1.44, 2.59, 22.15], [6.01, 1.73, 21.05], [7.41, 0.93, 19.62], [0.01, 5.19, 31.13], [0.01, 3.47, 28.9], [-1.48, 4.33, 27.73], [0.01, 5.19, 26.57], [0.01, 3.47, 24.36], [0.01, 5.19, 22.15], [-1.47, 4.34, 21.07], [0.01, 3.51, 19.78], [0.01, 0.03, 31.13], [4.48, 6.05, 28.9], [2.99, 6.91, 27.73], [0.01, 0.03, 26.57], [4.48, 6.05, 24.36], [0.01, 0.04, 22.03], [2.99, 6.92, 20.88], [4.48, 6.0, 19.64], [1.5, 2.61, 31.13], [1.5, 0.89, 28.9], [0.01, 1.75, 27.73], [1.5, 2.61, 26.57], [1.5, 0.89, 24.36], [1.46, 2.59, 22.15], [0.01, 1.75, 20.87], [1.55, 0.92, 19.61], [2.99, 5.19, 31.13], [2.99, 3.47, 28.9], [1.5, 4.33, 27.73], [2.99, 5.19, 26.57], [2.99, 3.47, 24.36], [2.99, 5.24, 22.15], [1.49, 4.34, 21.07], [3.0, 3.46, 20.07], [2.99, 0.03, 31.13], [-1.48, 6.05, 28.9], [-2.97, 6.91, 27.73], [2.99, 0.03, 26.57], [-1.48, 6.05, 24.36], [2.94, 0.01, 22.15], [-2.97, 6.92, 20.88], [-1.45, 6.04, 19.78], [4.48, 2.61, 31.13], [4.48, 0.89, 28.9], [2.99, 1.75, 27.73], [4.47, 2.61, 26.57], [4.48, 0.89, 24.36], [4.48, 2.61, 22.22], [2.94, 1.73, 21.04], [4.48, 0.91, 20.06], [-2.97, 5.19, 31.13], [5.97, 3.47, 28.9], [4.47, 4.33, 27.73], [-2.97, 5.19, 26.57], [5.96, 3.47, 24.36], [-2.97, 5.24, 22.15], [4.48, 4.39, 21.05], [5.96, 3.47, 20.07]], "relaxed_positions_A": [[-4.46, 7.73, 7.27], [2.24, 1.29, 8.0], [0.0, 2.57, 8.79], [-2.23, 3.87, 9.76], [2.24, 1.29, 10.68], [0.0, 2.58, 11.59], [0.0, 0.0, 12.51], [2.24, 1.29, 13.43], [0.0, 2.59, 14.33], [8.94, -0.0, 15.16], [2.26, 1.3, 16.19], [0.0, 2.55, 17.09], [8.94, 0.0, 17.66], [-2.23, 3.87, 7.27], [0.01, 5.15, 8.0], [-2.23, 6.44, 8.79], [-4.46, 7.74, 9.76], [0.0, 5.16, 10.68], [-2.23, 6.45, 11.59], [-2.23, 3.87, 12.51], [0.01, 5.15, 13.45], [-2.22, 6.44, 14.32], [6.69, 3.86, 15.22], [0.01, 5.16, 16.25], [-2.25, 6.46, 17.09], [-2.2, 3.89, 17.75], [0.0, 7.73, 7.27], [6.71, 1.29, 8.0], [4.47, 2.57, 8.79], [2.24, 3.87, 9.76], [6.7, 1.29, 10.68], [4.47, 2.58, 11.59], [4.47, 0.0, 12.51], [6.7, 1.29, 13.43], [4.47, 2.58, 14.34], [4.47, 0.01, 15.22], [6.7, 1.29, 16.18], [4.48, 2.58, 17.29], [0.0, 7.7, 17.76], [2.24, 3.87, 7.27], [4.47, 5.15, 8.0], [2.24, 6.44, 8.79], [0.0, 7.74, 9.76], [4.47, 5.16, 10.68], [2.24, 6.45, 11.59], [2.23, 3.87, 12.51], [4.47, 5.15, 13.43], [2.23, 6.44, 14.33], [2.25, 3.86, 15.23], [4.47, 5.13, 16.19], [2.26, 6.46, 17.09], [2.2, 3.89, 17.74], [5.94, 0.05, 31.2], [1.47, 6.07, 28.97], [-0.02, 6.93, 27.8], [5.93, 0.05, 26.64], [1.47, 6.07, 24.43], [5.96, 0.03, 22.19], [-0.02, 6.92, 21.09], [1.45, 6.06, 19.83], [-1.51, 2.63, 31.2], [7.42, 0.91, 28.97], [5.93, 1.77, 27.8], [-1.51, 2.63, 26.64], [7.42, 0.91, 24.43], [-1.48, 2.61, 22.19], [5.98, 1.74, 21.08], [7.38, 0.93, 19.67], [-0.02, 5.21, 31.2], [-0.02, 3.49, 28.97], [-1.51, 4.35, 27.8], [-0.02, 5.21, 26.64], [-0.02, 3.49, 24.43], [-0.03, 5.21, 22.21], [-1.51, 4.35, 21.09], [-0.03, 3.51, 19.83], [-0.02, 0.05, 31.2], [4.44, 6.07, 28.97], [2.95, 6.93, 27.8], [-0.02, 0.05, 26.64], [4.44, 6.07, 24.43], [-0.03, 0.05, 22.1], [2.96, 6.93, 20.94], [4.45, 6.02, 19.7], [1.47, 2.63, 31.2], [1.47, 0.91, 28.97], [-0.02, 1.77, 27.8], [1.47, 2.63, 26.64], [1.47, 0.91, 24.43], [1.43, 2.61, 22.19], [-0.03, 1.77, 20.93], [1.51, 0.93, 19.68], [2.96, 5.21, 31.2], [2.96, 3.49, 28.97], [1.46, 4.35, 27.8], [2.95, 5.21, 26.64], [2.96, 3.49, 24.43], [2.95, 5.25, 22.2], [1.45, 4.36, 21.09], [2.97, 3.48, 20.07], [2.96, 0.05, 31.2], [-1.51, 6.07, 28.97], [-3.0, 6.93, 27.8], [2.95, 0.05, 26.64], [-1.51, 6.07, 24.43], [2.92, 0.03, 22.19], [-3.01, 6.93, 20.95], [-1.5, 6.06, 19.84], [4.45, 2.63, 31.2], [4.44, 0.91, 28.97], [2.95, 1.77, 27.8], [4.44, 2.63, 26.64], [4.44, 0.91, 24.43], [4.44, 2.63, 22.27], [2.91, 1.75, 21.08], [4.45, 0.93, 20.06], [-3.0, 5.21, 31.2], [5.93, 3.49, 28.97], [4.44, 4.35, 27.8], [-3.0, 5.21, 26.64], [5.93, 3.49, 24.43], [-3.01, 5.25, 22.2], [4.44, 4.4, 21.09], [5.92, 3.48, 20.06]], "largest_force_eV_per_A": 0.048}, "run_times": ["structure search with the learned potential PET-MAD and D3 (124 atoms): 141 s on 16 vCPUs (AMD EPYC).", "r²SCAN+rVV10 relaxation of a slab in our DFT code, 5 runs (52 to 124 atoms): 63 to 257 s each on 16 vCPUs (AMD EPYC, Intel Xeon).", "r²SCAN+rVV10 single point of a slab in our DFT code, 5 runs (52 to 124 atoms): 38 to 575 s each on 16 vCPUs (AMD EPYC, Intel Xeon)."]}